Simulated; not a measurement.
{"formula": "(NH4)2NaGaF6", "space_group": "Fm-3m", "property": "dielectric response", "method": {"name": "r²SCAN perturbation theory, at 0 K", "program": "dft", "known_error": "In our tests against measurements, in r²SCAN, electronic permittivities of main-group and closed-shell compounds were typically 4% too high (65 crystals), but no tested crystal was molecular or hydrogen-bonded."}, "notes": ["Harmonic stretches of bonds to H lie several per cent above the real ones.", "The indices and the reflectance, at normal incidence, hold well below the gap and above the vibrations, and the polarisability is by Clausius and Mossotti's relation.", "Tensors have x along a and y in the plane of a and b, and a Born tensor is that of the atom at its site's listed position, with a row for each direction of the field.", "The listed frequencies are harmonic, at Γ and transverse, with each degenerate set given once, and a negative one is imaginary. Stability away from Γ wasn't calculated.", "The remaining notes are on the crystal's structure and ground state.", "The gap in r²SCAN is typically 20 to 30% too narrow, by our tests."], "caution": "Some of these results are doubtful; see the notes after them.", "values": {"static_permittivity": null, "electronic_permittivity": 2.08, "ionic_permittivity": null, "refractive_index": 1.44, "principal_refractive_indices": [1.442, 1.442, 1.442], "birefringence": 0.0, "reflectance_below_the_gap": 0.033, "electronic_polarisability_Å3_per_formula_unit": 9.59, "static_permittivity_tensor": null, "electronic_permittivity_tensor": [[2.08, 0, 0], [0, 2.08, 0], [0, 0, 2.08]], "born_charges_e": [{"site": "Na", "mean": 1.14}, {"site": "Ga", "mean": 2.82}, {"site": "N", "mean": -0.52}, {"site": "H", "mean": 0.44, "tensor": [[0.44, 0.12, 0.12], [0.12, 0.44, 0.12], [0.12, 0.12, 0.44]]}, {"site": "F", "mean": -1.08, "tensor": [[-1.31, 0, 0], [0, -0.96, 0], [0, 0, -0.96]]}], "infrared_active_frequencies_cm-1": [174, 189, 275, 486, 1437, 3494], "permittivity_that_each_adds": null, "other_optical_frequencies_cm-1": [-326, -304, 101, 188, 206, 269, 375, 535, 1414, 1655, 1720, 3409, 3416, 3485], "highest_polar_longitudinal_frequency_cm-1": 3522}, "structure": {"cell": {"a": 8.467}, "sites": [["Na", "4a", 0, 0, 0], ["Ga", "4b", 0.5, 0.5, 0.5], ["N", "8c", 0.25, 0.25, 0.25], ["H", "32f", 0.3195, 0.3195, 0.3195], ["F", "24e", 0.2762, 0, 0]], "relaxed_in": "r²SCAN", "starting_structure": "a calculated one from the Materials Project"}, "ground_state": {"method": "r²SCAN", "program": "dft", "energy_above_hull_meV_per_atom": 0, "magnetic_order": "none"}, "notes_on_the_results": {"notes": ["The static permittivity is too unsure to count as a result. A vibration at Γ is imaginary, at 326i cm⁻¹, so in r²SCAN the crystal would distort, unless zero-point motion or heat holds it. The ions' response holds only at a minimum. Moving the atoms along the vibration at 326i cm⁻¹ would lower the space group to I4/m, R-3 or C2/m, or further, depending on how its components are combined. As calculated, the static permittivity would be 6.81.", "The lowest optical vibration's kinetic energy is 96% H, and the highest one's 92% H.", "The structure's symmetry forbids piezoelectricity."]}, "run_times": {"this_property": ["r²SCAN DFPT Γ-point phonons, permittivity and Born charges with their ground state (18 atoms, 4×4×4 k-mesh, further k-points of its own for the field's response): 15 s on 16 vCPUs (AMD EPYC)."]}}